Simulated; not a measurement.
{"formula": "Li2PuBr6", "space_group": "P-31c", "property": "refractive index and optical absorption", "method": {"name": "r²SCAN+rVV10 by independent particles, moved to HSE06's gap, without excitons, local fields, phonons or spin–orbit coupling", "program": "dft", "known_error": "We have no test on magnets, and in our tests on 54 other crystals with direct gaps over 1.2 eV, it missed the refractive index measured below the gap by 3% on average."}, "notes": ["Spin–orbit coupling, which is left out, splits a partly filled f shell, and may change the gap and this spectrum markedly.", "The onsets share the error of HSE06's gap. We have no test on such magnets, and in our tests on four magnetic dioxides of actinides HSE06 missed the measured gap by 0.3 eV on average.", "The remaining notes are on the crystal's structure and ground state.", "A partly filled 5f shell has several states in r²SCAN, and a calculation can end in one that is up to 0.1 eV per atom above the lowest, with another gap and another ranking of the magnetic orders.", "r²SCAN puts the filled 5f levels of plutonium too high and the empty ones too low, so the real gap may be much wider than r²SCAN's, as it was by 1.5 to 2 eV in our tests of three dioxides.", "With spin–orbit coupling a gap in r²SCAN+rVV10 is usually too narrow, so it needn't be nearer the real one than the gap without.", "r²SCAN+rVV10 can choose the wrong magnetic order, or give one to a crystal that really has none."], "caution": "Some of these results are doubtful; see the notes after them.", "structure": {"cell": {"a": 6.823, "c": 12.508}, "sites": [["Li", "2a", 0, 0, 0.25], ["Li", "2c", "1/3", "2/3", 0.25], ["Pu", "2d", "2/3", "1/3", 0.25], ["Br", "12i", -0.0024, 0.3306, 0.6273]], "relaxed_in": "r²SCAN+rVV10", "starting_structure": "a guess, made by putting other elements into another crystal's structure, and relaxing or resizing it with learned potentials"}, "values": {"refractive_index_at_long_wavelengths": 1.96, "electronic_permittivity": 3.83, "refractive_index_at_589_nm": 2.07, "refractive_index_at_589_nm_by_polarisation": {"across c": 2.1, "along c": 2.01}, "birefringence_at_long_wavelengths": 0.085, "birefringence_at_589_nm": 0.14, "abbe_number": null, "onset_of_direct_absorption_at_1_per_μm_eV": 2.33, "onset_above_band_gap_eV": 0.13, "onset_of_direct_absorption_at_10_per_μm_eV": 3.09, "direct_absorption_at_589_nm_per_μm": 0, "efficiency_of_an_ideal_solar_cell_0.5_μm_thick_by_direct_absorption_percent": 13.6}, "ground_state": {"method": "r²SCAN+rVV10", "program": "dft", "energy_above_hull_meV_per_atom": 0, "magnetic_order": "ferromagnetic", "kind_of_order_is_decided_in_this_method": false}, "notes_on_the_results": {"notes": ["Every transition is moved up by 1.31 eV, which makes the least direct gap 2.26 eV, as in HSE06. The band gap in HSE06 is 2.20 eV, and without phonons nothing is absorbed between the two.", "The transition across r²SCAN+rVV10's least direct gap, at Γ, is forbidden or nearly so: its Kane energy 2|p|²/m is under 0.01 eV. No transition at that point up to 3.0 eV higher has a mean Kane energy of 1 eV.", "Some polarisation reaches 1 per μm at 2.31 eV, and at 2.65 eV all of them do, a spread of 0.34 eV. By axis, it is first reached at 2.32 eV across c and 2.58 eV along c. In between, the strongest absorption falls back to 1.7 per μm, at 2.56 eV.", "Up to 9 eV, the mean ε₂, smoothed by 0.1 eV, has 5 peaks, of which the lowest in energy and the most prominent are 1.5 at 3.3 eV, 2.0 at 5.2 eV, 3.3 at 6.4 eV and 3.2 at 7.7 eV.", "The mean index rises by 0.1040 from 656 to 486 nm, for an Abbe number of 10.3, which doesn't count, since the crystal absorbs at or near those wavelengths.", "Sunlight (AM1.5G) offers 10.5 mA/cm² above the band gap of 2.20 eV, of which a film 500 nm thick on a mirror, with no reflection at its front, absorbs 7.8 by direct transitions. With only the radiative loss of a perfect absorber with that gap, a film's efficiency would be 13.6%. That is as uncertain as the absorption near the edge.", "The shift exceeds the gap that it corrects, so the strength of the absorption near the edge is uncertain. Where that absorption is strong, the index is uncertain too, even at long wavelengths. In a magnet one shift for all transitions is crude, and those within an ion's own shell, which colour many such crystals, are missing. Its magnetic order, with its orbitals, has less symmetry than the given structure, and so adds to any difference between polarisations. Domains, or warmth, would average that part out. Local fields would lower the index and the absorption most for light polarised perpendicular to its layers. In our tests on four layered semiconductors, that index less the one within the layers was 0.2 to 0.6 too high, so a large birefringence may be half the real one, and a small one many times too small or of the wrong sign. With Pu, spin–orbit coupling could lower the edge by anything from almost nothing to about 1.2 eV, and no value from this spectrum is corrected for that. If p, d or f levels of Pu form a band edge, spin–orbit coupling mixes them, which can brighten a weak or forbidden transition, though not one that parity forbids, and can shrink the spread between polarisations. r²SCAN+rVV10 misplaces the f levels of Pu, so the transitions from or to them are unreliable.", "The order of its spins splits polarisations that the given structure makes alike, so the spread of the onsets is unsure, and the birefringence may owe something to that order.", "The remaining notes are on the crystal's structure and ground state.", "The ground state's moments on plutonium are the spins alone, without the orbital moments that spin–orbit coupling brings. The real moments on plutonium, and their order, may be quite different, or they may vanish.", "The magnetic order is undecided, since the lowest states are too close to rank with confidence.", "The gap depends on the order: in r²SCAN+rVV10 and on the same k-points, another state, with opposed spins and no net moment, has a gap that is 0.05 eV wider.", "A distortion to a lower symmetry strains the crystal by up to 1.2% and shifts atoms by up to 0.02 Å, which is averaged out in the structure that is given."]}, "run_times": {"this_property": ["HSE06 single point with band energies (18 atoms, 18 k-points, bands at 5 k-points, spin-polarised): 7.7 min on 16 vCPUs (AMD EPYC).", "HSE06 single point with band energies (18 atoms, 18 k-points, bands at 5 k-points, spin-polarised): 12 min on 32 vCPUs (Intel Xeon).", "PBEsol+U single point, with its SCF unconverged (18 atoms, 9 k-points, spin-polarised): 82 s on 4 vCPUs (Intel Xeon).", "PBEsol+U single point, 2 runs (18 atoms, 9 k-points, spin-polarised): 27 to 41 s each on 4 vCPUs (Intel Xeon).", "PBEsol+U search for the lowest filling of the orbitals (18 atoms, 9 k-points, spin-polarised, light settings): 4.4 min on 4 vCPUs (Intel Xeon).", "r²SCAN+rVV10 single point with independent-particle optics, 2 runs (18 atoms, 75 k-points, spin-polarised): 79 s (1 k-point for the optics, 52 empty bands) and 4.8 min (114 empty bands, k·p interpolation between the k-points) on 16 vCPUs.", "Together these used 10 vCPU-hours."]}}